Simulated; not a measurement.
{"formula": "CaAsP", "space_group": "Cc", "property": "elastic stiffness", "method": {"name": "r²SCAN, from the stresses under strains of about 1% with the atoms relaxed, at 0 K", "program": "dft", "known_error": "In our tests of r²SCAN on semiconductors and insulators without moments, the bulk modulus was typically 6% from the measured one (167 crystals), and the shear modulus 4%, mostly too high (57)."}, "notes": ["The constants are the independent ones, in Voigt's notation, with x along a and y in the plane of a and b.", "The first three moduli are a polycrystal's, as Hill's means of Reuss's and Voigt's bounds, and they give the sound speeds and the Debye temperature. The hydrostatic bulk modulus is a single crystal's, in the limit of zero pressure. The minimum conductivity is Cahill's estimate of what vibrations alone would carry in the same solid fully disordered, at high temperature, and isn't the crystal's.", "An elastically stable crystal can still have unstable vibrations."], "values": {"bulk_modulus_GPa": 45.1, "shear_modulus_GPa": 33.7, "young_modulus_GPa": 81.0, "poisson_ratio": 0.2, "elastically_stable": true, "elastic_constants_GPa": {"C11": 126, "C12": 33.0, "C13": 26.1, "C22": 84.6, "C23": 18.7, "C33": 68.0, "C44": 36.8, "C55": 34.5, "C66": 35.6, "C15": 0.6, "C25": -7.8, "C35": -11.6, "C46": -5.2}, "density_g_per_cm3": 3.53, "hydrostatic_bulk_modulus_GPa": 42.0, "bulk_modulus_bounds_GPa": [42.0, 48.2], "shear_modulus_bounds_GPa": [32.7, 34.8], "universal_anisotropy_index": 0.47, "bulk_over_shear_modulus": 1.34, "young_moduli_along_x_y_z_GPa": [106, 72.7, 57.5], "linear_compressibilities_along_x_y_z_per_TPa": [3.17, 8.44, 12.2], "longitudinal_sound_speed_km_per_s": 5.05, "transverse_sound_speed_km_per_s": 3.09, "mean_sound_speed_km_per_s": 3.41, "debye_temperature_K": 358, "minimum_lattice_thermal_conductivity_W_per_m_K": 0.78}, "structure": {"cell": {"a": 5.522, "b": 9.566, "c": 5.722, "beta": 114.78}, "sites": [["Ca", "4a", 0, 0.1322, 0], ["As", "4a", 0.0945, 0.3928, 0.7265], ["P", "4a", 0.4071, 0.1086, 0.7756]], "relaxed_in": "r²SCAN", "starting_structure": "a calculated one from the Alexandria database"}, "ground_state": {"method": "r²SCAN", "program": "dft", "energy_above_hull_meV_per_atom": 69, "magnetic_order": "none"}, "notes_on_the_results": {"notes": ["The remaining notes are on the crystal's structure and ground state.", "At its size, the gap in r²SCAN is typically 20 to 40% too narrow, by our tests, and can be under half the real one."]}, "run_times": {"this_property": ["r²SCAN relaxation in a fixed cell for the elastic constants, 8 runs (6 atoms, 360 k-points): from 19 s (4 steps) to 76 s (5 steps) on 16 vCPUs (Intel Xeon), summing to 4.8 min."]}}